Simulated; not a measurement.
{"formula": "ScIr2Si", "space_group": "Cmcm", "property": "Mössbauer parameters", "of": {"nucleus": "193Ir"}, "method": {"name": "r²SCAN", "program": "dft", "known_error": "These runs use's own PAW data, which differ from the ground state's."}, "notes": ["Spin–orbit coupling is left out, which can move the gradients at and beside Ir. In our tests it moved some heavy elements' by next to nothing, and Bi's in Bi₂Se₃ by over half."], "caution": "The crystal's structure or ground state is in some doubt; see the notes after the results.", "values": {"sites": {"Ir": {"isomer_shift_mm_per_s": 0.39, "quadrupole_splitting_mm_per_s": 2.31, "Vzz_1e21_V_per_m2": 13.9, "asymmetry": 0.7, "Vzz_axis": "along a"}}}, "structure": {"cell": {"a": 3.688, "b": 9.632, "c": 6.879}, "sites": [["Sc", "4c", 0, 0.0578, 0.25], ["Ir", "8f", 0, 0.3618, 0.0456], ["Si", "4c", 0, 0.7765, 0.25]], "relaxed_in": "r²SCAN", "starting_structure": "a calculated one from the Alexandria database"}, "ground_state": {"method": "r²SCAN", "program": "dft", "energy_above_hull_meV_per_atom": 123, "magnetic_order": "none"}, "notes_on_the_results": {"notes": ["The parameters are for atoms at rest. Velocities are for the γ ray of 73 keV. The splitting has the sign of eQVzz, for the ground level's tabulated quadrupole moment Q of +751 mb (Stone, IAEA, INDC(NDS)-0833, 2021).", "By Löwdin's projections in the DFT code, Ir's d orbitals hold 8.08 electrons, and dxy + dx²−y² − (dxz + dyz)/2 − dz² is −0.12, with z along the axis of Vzz. These counts move charge from anions to cations, so they compare only between sites with like neighbours, and to about 0.03 electron. A positive imbalance makes Vzz more positive, but uneven p orbitals, which aren't counted, often outweigh it.", "The isomer shift is against Ir metal, from the density at the nucleus by a straight line that is fitted to the measured shifts of 7 sites. So few sites make the known error itself unsure, and five of them are complex ions, which we calculated in salts of our own choice.", "The remaining notes are on the crystal's structure and ground state.", "Started from a learned potential's guess instead, DFT relaxes the crystal into another form, with space group Cmcm and 14.99 Å³ per atom, which is 22 meV per atom lower, and which the energy above the hull doesn't count."]}, "run_times": {"this_property": ["r²SCAN single point with electric field gradients (8 atoms, 3,402 k-points): 81 s on 4 vCPUs (Intel Xeon).", "r²SCAN single point with electric field gradients on a coarser k-mesh as a check (8 atoms, 1,728 k-points): 2.0 min on 4 vCPUs (Intel Xeon).", "r²SCAN single point (8 atoms, 750 k-points): 37 s on 4 vCPUs (Intel Xeon).", "Together these used 16 vCPU-minutes."]}}